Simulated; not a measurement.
{"material": "amorphous Be₀.₉P₀.₁O₁.₁₅ on 4H-SiC", "family": "amorphous insulators on GaN and silicon carbide", "design": {"channel": "4H-SiC", "host": "Be", "guest": "P", "share": 0.1, "nitrogen": 0}, "what": "one periodic stack of amorphous Be₀.₉P₀.₁O₁.₁₅ and 4H-SiC(0001), with two interfaces", "formula": "Be56C120H24O83P6Si120", "method": "Quenched from the melt with the learned potential PET-MAD, and partly relaxed in r²SCAN with the channel's inner planes held. The barriers use this stack's line-up, HSE06 edges for the channel, and dielectric-dependent PBE0 edges for the vibrating glass. The channel is two mirrored halves, whose backs are capped with hydrogen and face each other across a gap.", "check_against_measurements": {"summary": "Barriers for holes were compared with 18 photoemission values from three groups, mostly of simple oxides on GaN. A change of insulator within one group's values was 0.63 eV off, against 1.03 eV for predicting no change, but among the metal oxides alone it was hardly better than predicting no change. Barriers for electrons failed the same check (1.6 eV off, no better than no change), and oxynitrides, the interface's own dipole and the other properties are unchecked.", "properties": {"barrier for holes": {"bar": "missed, with an error in a change of 0.63 eV, where 0.5 was allowed and predicting no change gives 1.03", "least_change_taken_as_resolved": "0.65 eV"}}, "failed": {"barrier for electrons": "an error in a change of 1.63 eV, against a bar of 0.50 and 1.60 for predicting no change"}}, "known_limit": "Against 12 measured cases on GaN and SiC, ten of this method's conduction edges were within about 0.8 eV, as often high as low. MgO's was about 3 eV too low, and that of an oxide of Al and Ti 1.5 eV too high. So a change in the barrier for electrons between insulators was no better than predicting none.", "caveats": ["By our own rule, a cell is partly crystallised if its cations' strongest Bragg peak is over half a perfect crystal's. Glassy ones have 0.15 to 0.4 of it, and some lie between.", "The hybrid's gaps of these glasses can miss those of real films by about 2 eV either way. Silica's is 9.9 eV against a measured 8.9 (Afanas'ev and Stesmans, 2000), and MgO's barriers on GaN are 2.3 eV for holes and 0.1 for electrons, against a measured 1.2 and 2.8 (Supardan and colleagues, 2019)."], "quench_ps": 14.4, "partly_crystallised": false, "strongest_bragg_peak_of_the_cations": 0.272, "barriers_ev": {"electrons": 2.654, "holes": 2.85}, "r2scan_gap_at_one_k_point_ev": 2.862, "largest_force_left_ev_angstrom": 0.05, "structure_from_learned_potential": {"lattice_angstrom": [[9.228, 5.328, 0.0], [-9.228, 5.328, 0.0], [0.0, 0.0, 45.402]], "sites_fractional": [["Si", 0.0053, 0.5098, 0.6051], ["Si", 0.171, 0.8378, 0.6024], ["Si", 0.9991, 0.0068, 0.6025], ["Si", 0.1683, 0.3354, 0.602], ["Si", 0.3332, 0.6629, 0.6042], ["Si", 0.3337, 0.1698, 0.6018], ["Si", 0.4967, 0.4976, 0.603], ["Si", 0.6727, 0.8355, 0.605], ["Si", 0.4974, 0.0034, 0.6039], ["Si", 0.665, 0.3375, 0.6046], ["Si", 0.8329, 0.6646, 0.6037], ["Si", 0.8256, 0.1646, 0.604], ["C", 0.1707, 0.671, 0.5892], ["C", 0.3342, 0.0038, 0.5889], ["C", 0.1674, 0.1684, 0.5886], ["C", 0.3336, 0.5001, 0.5883], ["C", 0.5022, 0.8357, 0.5922], ["C", 0.5006, 0.3348, 0.5891], ["C", 0.6651, 0.6664, 0.5905], ["C", 0.8318, 0.0023, 0.5891], ["C", 0.6639, 0.1698, 0.5902], ["C", 0.8338, 0.4989, 0.59], ["C", 0.0005, 0.8367, 0.5908], ["C", 0.9976, 0.3346, 0.592], ["Si", 0.1673, 0.6671, 0.5481], ["Si", 0.3336, 0.0005, 0.5476], ["Si", 0.1669, 0.1669, 0.5475], ["Si", 0.3335, 0.5001, 0.5476], ["Si", 0.5005, 0.8337, 0.5491], ["Si", 0.5004, 0.3337, 0.5478], ["Si", 0.6661, 0.6667, 0.5485], ["Si", 0.8327, 0.0002, 0.5479], ["Si", 0.6663, 0.1675, 0.5483], ["Si", 0.8333, 0.4993, 0.5485], ["Si", 0.9999, 0.8337, 0.5485], ["Si", 0.9991, 0.3337, 0.5489], ["C", 0.1667, 0.5, 0.5344], ["C", 0.3333, 0.8333, 0.5344], ["C", 0.1667, 1.0, 0.5344], ["C", 0.3333, 0.3333, 0.5344], ["C", 0.5, 0.6667, 0.5344], ["C", 0.5, 0.1667, 0.5344], ["C", 0.6667, 0.5, 0.5344], ["C", 0.8333, 0.8333, 0.5344], ["C", 0.6667, 1.0, 0.5344], ["C", 0.8333, 0.3333, 0.5344], ["C", 0.0, 0.6667, 0.5344], ["C", 0.0, 0.1667, 0.5344], ["Si", 0.1667, 0.5, 0.4927], ["Si", 0.3333, 0.8333, 0.4927], ["Si", 0.1667, 1.0, 0.4927], ["Si", 0.3333, 0.3333, 0.4927], ["Si", 0.5, 0.6667, 0.4927], ["Si", 0.5, 0.1667, 0.4927], ["Si", 0.6667, 0.5, 0.4927], ["Si", 0.8333, 0.8333, 0.4927], ["Si", 0.6667, 1.0, 0.4927], ["Si", 0.8333, 0.3333, 0.4927], ["Si", 0.0, 0.6667, 0.4927], ["Si", 0.0, 0.1667, 0.4927], ["C", 0.1667, 0.6667, 0.4788], ["C", 0.3333, 0.0, 0.4788], ["C", 0.1667, 0.1667, 0.4788], ["C", 0.3333, 0.5, 0.4788], ["C", 0.5, 0.8333, 0.4788], ["C", 0.5, 0.3333, 0.4788], ["C", 0.6667, 0.6667, 0.4788], ["C", 0.8333, 0.0, 0.4788], ["C", 0.6667, 0.1667, 0.4788], ["C", 0.8333, 0.5, 0.4788], ["C", 0.0, 0.8333, 0.4788], ["C", 0.0, 0.3333, 0.4788], ["Si", 0.1667, 0.6667, 0.4372], ["Si", 0.3333, 0.0, 0.4372], ["Si", 0.1667, 0.1667, 0.4372], ["Si", 0.3333, 0.5, 0.4372], ["Si", 0.5, 0.8333, 0.4372], ["Si", 0.5, 0.3333, 0.4372], ["Si", 0.6667, 0.6667, 0.4372], ["Si", 0.8333, 0.0, 0.4372], ["Si", 0.6667, 0.1667, 0.4372], ["Si", 0.8333, 0.5, 0.4372], ["Si", 0.0, 0.8333, 0.4372], ["Si", 0.0, 0.3333, 0.4372], ["C", 1.0, 0.5, 0.4235], ["C", 0.1667, 0.8333, 0.4235], ["C", 0.0, 0.0, 0.4235], ["C", 0.1667, 0.3333, 0.4235], ["C", 0.3333, 0.6667, 0.4235], ["C", 0.3333, 0.1667, 0.4235], ["C", 0.5, 0.5, 0.4235], ["C", 0.6667, 0.8333, 0.4235], ["C", 0.5, 1.0, 0.4235], ["C", 0.6667, 0.3333, 0.4235], ["C", 0.8333, 0.6667, 0.4235], ["C", 0.8333, 0.1667, 0.4235], ["Si", 1.0, 0.5, 0.3818], ["Si", 0.1667, 0.8333, 0.3818], ["Si", 0.0, 0.0, 0.3818], ["Si", 0.1667, 0.3333, 0.3818], ["Si", 0.3333, 0.6667, 0.3818], ["Si", 0.3333, 0.1667, 0.3818], ["Si", 0.5, 0.5, 0.3818], ["Si", 0.6667, 0.8333, 0.3818], ["Si", 0.5, 1.0, 0.3818], ["Si", 0.6667, 0.3333, 0.3818], ["Si", 0.8333, 0.6667, 0.3818], ["Si", 0.8333, 0.1667, 0.3818], ["C", 0.1667, 0.6667, 0.3679], ["C", 0.3333, 0.0, 0.3679], ["C", 0.1667, 0.1667, 0.3679], ["C", 0.3333, 0.5, 0.3679], ["C", 0.5, 0.8333, 0.3679], ["C", 0.5, 0.3333, 0.3679], ["C", 0.6667, 0.6667, 0.3679], ["C", 0.8333, 0.0, 0.3679], ["C", 0.6667, 0.1667, 0.3679], ["C", 0.8333, 0.5, 0.3679], ["C", 0.0, 0.8333, 0.3679], ["C", 0.0, 0.3333, 0.3679], ["H", 0.1667, 0.6667, 0.3443], ["H", 0.3333, 0.0, 0.3443], ["H", 0.1667, 0.1667, 0.3443], ["H", 0.3333, 0.5, 0.3443], ["H", 0.5, 0.8333, 0.3443], ["H", 0.5, 0.3333, 0.3443], ["H", 0.6667, 0.6667, 0.3443], ["H", 0.8333, 0.0, 0.3443], ["H", 0.6667, 0.1667, 0.3443], ["H", 0.8333, 0.5, 0.3443], ["H", 0.0, 0.8333, 0.3443], ["H", 0.0, 0.3333, 0.3443], ["Si", 0.0056, 0.5029, 0.998], ["Si", 0.1675, 0.837, 0.9992], ["Si", 0.0045, 0.0035, 0.9981], ["Si", 0.1682, 0.337, 0.0005], ["Si", 0.3303, 0.6739, 0.9983], ["Si", 0.3315, 0.1731, 0.9999], ["Si", 0.503, 0.5054, 0.002], ["Si", 0.6673, 0.836, 0.9996], ["Si", 0.5021, 0.0049, 0.0003], ["Si", 0.6673, 0.342, 0.0025], ["Si", 0.8338, 0.6689, 0.0019], ["Si", 0.829, 0.1702, 0.999], ["C", 0.1663, 0.671, 0.0138], ["C", 0.3349, 0.005, 0.0128], ["C", 0.1657, 0.17, 0.0145], ["C", 0.3356, 0.5075, 0.013], ["C", 0.4998, 0.837, 0.013], ["C", 0.4994, 0.3373, 0.015], ["C", 0.6683, 0.671, 0.0149], ["C", 0.835, 0.005, 0.0119], ["C", 0.666, 0.1722, 0.0137], ["C", 0.8382, 0.5037, 0.0141], ["C", 0.0006, 0.8358, 0.0133], ["C", 0.9982, 0.3335, 0.0129], ["Si", 0.1664, 0.6674, 0.0551], ["Si", 0.3335, 0.0006, 0.0551], ["Si", 0.166, 0.167, 0.0555], ["Si", 0.3338, 0.5017, 0.0552], ["Si", 0.4992, 0.8335, 0.0551], ["Si", 0.4994, 0.3337, 0.0562], ["Si", 0.6669, 0.6676, 0.0561], ["Si", 0.8344, 0.0016, 0.0546], ["Si", 0.6666, 0.1674, 0.0557], ["Si", 0.8351, 0.5009, 0.0557], ["Si", 0.0003, 0.8337, 0.0553], ["Si", 0.9993, 0.3328, 0.055], ["C", 0.1667, 0.5, 0.0692], ["C", 0.3333, 0.8333, 0.0692], ["C", 0.1667, 1.0, 0.0692], ["C", 0.3333, 0.3333, 0.0692], ["C", 0.5, 0.6667, 0.0692], ["C", 0.5, 0.1667, 0.0692], ["C", 0.6667, 0.5, 0.0692], ["C", 0.8333, 0.8333, 0.0692], ["C", 0.6667, 1.0, 0.0692], ["C", 0.8333, 0.3333, 0.0692], ["C", 0.0, 0.6667, 0.0692], ["C", 0.0, 0.1667, 0.0692], ["Si", 0.1667, 0.5, 0.1109], ["Si", 0.3333, 0.8333, 0.1109], ["Si", 0.1667, 1.0, 0.1109], ["Si", 0.3333, 0.3333, 0.1109], ["Si", 0.5, 0.6667, 0.1109], ["Si", 0.5, 0.1667, 0.1109], ["Si", 0.6667, 0.5, 0.1109], ["Si", 0.8333, 0.8333, 0.1109], ["Si", 0.6667, 1.0, 0.1109], ["Si", 0.8333, 0.3333, 0.1109], ["Si", 0.0, 0.6667, 0.1109], ["Si", 0.0, 0.1667, 0.1109], ["C", 0.1667, 0.6667, 0.1248], ["C", 0.3333, 0.0, 0.1248], ["C", 0.1667, 0.1667, 0.1248], ["C", 0.3333, 0.5, 0.1248], ["C", 0.5, 0.8333, 0.1248], ["C", 0.5, 0.3333, 0.1248], ["C", 0.6667, 0.6667, 0.1248], ["C", 0.8333, 0.0, 0.1248], ["C", 0.6667, 0.1667, 0.1248], ["C", 0.8333, 0.5, 0.1248], ["C", 0.0, 0.8333, 0.1248], ["C", 0.0, 0.3333, 0.1248], ["Si", 0.1667, 0.6667, 0.1664], ["Si", 0.3333, 0.0, 0.1664], ["Si", 0.1667, 0.1667, 0.1664], ["Si", 0.3333, 0.5, 0.1664], ["Si", 0.5, 0.8333, 0.1664], ["Si", 0.5, 0.3333, 0.1664], ["Si", 0.6667, 0.6667, 0.1664], ["Si", 0.8333, 0.0, 0.1664], ["Si", 0.6667, 0.1667, 0.1664], ["Si", 0.8333, 0.5, 0.1664], ["Si", 0.0, 0.8333, 0.1664], ["Si", 0.0, 0.3333, 0.1664], ["C", 1.0, 0.5, 0.1801], ["C", 0.1667, 0.8333, 0.1801], ["C", 0.0, 0.0, 0.1801], ["C", 0.1667, 0.3333, 0.1801], ["C", 0.3333, 0.6667, 0.1801], ["C", 0.3333, 0.1667, 0.1801], ["C", 0.5, 0.5, 0.1801], ["C", 0.6667, 0.8333, 0.1801], ["C", 0.5, 1.0, 0.1801], ["C", 0.6667, 0.3333, 0.1801], ["C", 0.8333, 0.6667, 0.1801], ["C", 0.8333, 0.1667, 0.1801], ["Si", 1.0, 0.5, 0.2218], ["Si", 0.1667, 0.8333, 0.2218], ["Si", 0.0, 0.0, 0.2218], ["Si", 0.1667, 0.3333, 0.2218], ["Si", 0.3333, 0.6667, 0.2218], ["Si", 0.3333, 0.1667, 0.2218], ["Si", 0.5, 0.5, 0.2218], ["Si", 0.6667, 0.8333, 0.2218], ["Si", 0.5, 1.0, 0.2218], ["Si", 0.6667, 0.3333, 0.2218], ["Si", 0.8333, 0.6667, 0.2218], ["Si", 0.8333, 0.1667, 0.2218], ["C", 0.1667, 0.6667, 0.2357], ["C", 0.3333, 0.0, 0.2357], ["C", 0.1667, 0.1667, 0.2357], ["C", 0.3333, 0.5, 0.2357], ["C", 0.5, 0.8333, 0.2357], ["C", 0.5, 0.3333, 0.2357], ["C", 0.6667, 0.6667, 0.2357], ["C", 0.8333, 0.0, 0.2357], ["C", 0.6667, 0.1667, 0.2357], ["C", 0.8333, 0.5, 0.2357], ["C", 0.0, 0.8333, 0.2357], ["C", 0.0, 0.3333, 0.2357], ["H", 0.1667, 0.6667, 0.2593], ["H", 0.3333, 0.0, 0.2593], ["H", 0.1667, 0.1667, 0.2593], ["H", 0.3333, 0.5, 0.2593], ["H", 0.5, 0.8333, 0.2593], ["H", 0.5, 0.3333, 0.2593], ["H", 0.6667, 0.6667, 0.2593], ["H", 0.8333, 0.0, 0.2593], ["H", 0.6667, 0.1667, 0.2593], ["H", 0.8333, 0.5, 0.2593], ["H", 0.0, 0.8333, 0.2593], ["H", 0.0, 0.3333, 0.2593], ["O", 0.1873, 0.3325, 0.6381], ["Be", 0.653, 0.6909, 0.8027], ["Be", 0.6775, 0.0125, 0.8834], ["O", 0.2372, 0.0077, 0.7684], ["Be", 0.189, 0.0853, 0.7046], ["O", 0.3434, 0.6611, 0.7207], ["O", 0.655, 0.264, 0.8201], ["O", 0.645, 0.369, 0.8709], ["O", 0.4058, 0.1195, 0.8782], ["O", 0.0651, 0.3261, 0.871], ["O", 0.5433, 0.7277, 0.6845], ["O", 0.7967, 0.8688, 0.7987], ["O", 0.179, 0.0095, 0.9138], ["Be", 0.2125, 0.324, 0.7044], ["Be", 0.4279, 0.4223, 0.8129], ["O", 0.7884, 0.1326, 0.6402], ["Be", 0.5746, 0.3163, 0.8397], ["O", 0.1228, 0.4021, 0.7627], ["Be", 0.7881, 0.968, 0.723], ["Be", 0.1643, 0.4951, 0.9488], ["Be", 0.9786, 0.1503, 0.7014], ["O", 0.0083, 0.6677, 0.8233], ["Be", 0.386, 0.327, 0.7565], ["P", 0.7687, 0.8113, 0.8797], ["O", 0.8423, 0.0158, 0.6878], ["O", 0.5265, 0.5884, 0.8227], ["O", 0.7913, 0.1675, 0.9617], ["O", 0.826, 0.496, 0.6875], ["Be", 0.1296, 0.6936, 0.6542], ["O", 0.3218, 0.1871, 0.9648], ["Be", 0.6648, 0.5002, 0.8869], ["O", 0.178, 0.85, 0.9628], ["O", 0.1105, 0.9634, 0.8247], ["O", 0.4725, 0.4687, 0.6393], ["O", 0.4786, 0.0957, 0.7311], ["O", 0.8314, 0.1185, 0.787], ["O", 0.713, 0.8546, 0.6406], ["Be", 0.9795, 0.5672, 0.6995], ["Be", 0.0985, 0.8245, 0.8383], ["Be", 0.2153, 0.6909, 0.7215], ["P", 0.4343, 0.6104, 0.7044], ["Be", 0.9367, 0.6449, 0.792], ["O", 0.5488, 0.3715, 0.7497], ["Be", 0.543, 0.4255, 0.7186], ["O", 0.6881, 0.0249, 0.7343], ["O", 0.7831, 0.8211, 0.9132], ["Be", 0.8388, 0.0142, 0.6535], ["O", 0.184, 0.8507, 0.8658], ["O", 0.2449, 0.2335, 0.7332], ["O", 0.1863, 0.3546, 0.9646], ["P", 0.896, 0.0353, 0.8011], ["O", 0.071, 0.9216, 0.7158], ["Be", 0.7151, 0.8782, 0.9345], ["Be", 0.4883, 0.3351, 0.6533], ["Be", 0.3253, 0.487, 0.6505], ["P", 0.652, 0.1005, 0.9414], ["O", 0.1983, 0.8516, 0.6388], ["O", 0.6903, 0.6291, 0.7769], ["O", 0.346, 0.3831, 0.7832], ["O", 0.8656, 0.3022, 0.7439], ["O", 0.5208, 0.013, 0.9629], ["Be", 0.2692, 0.9582, 0.893], ["Be", 0.111, 0.8678, 0.7509], ["O", 0.0288, 0.547, 0.6398], ["O", 0.4288, 0.303, 0.8324], ["Be", 0.7975, 0.3711, 0.8057], ["Be", 0.6425, 0.1139, 0.6563], ["Be", 0.5019, 0.574, 0.8562], ["O", 0.6795, 0.1415, 0.8703], ["O", 0.8053, 0.8429, 0.7364], ["O", 0.9442, 0.0904, 0.8323], ["O", 0.5047, 0.5468, 0.7238], ["Be", 0.2866, 0.4328, 0.9027], ["P", 0.6691, 0.5066, 0.9528], ["O", 0.6677, 0.371, 0.9659], ["O", 0.0534, 0.5477, 0.729], ["O", 0.4888, 0.0232, 0.6405], ["P", 0.0252, 0.393, 0.7375], ["O", 0.9533, 0.117, 0.7354], ["Be", 0.1395, 0.1787, 0.6517], ["Be", 0.0199, 0.3168, 0.8385], ["Be", 0.137, 0.9687, 0.9458], ["Be", 0.576, 0.2008, 0.8864], ["O", 0.83, 0.6504, 0.6382], ["O", 0.6711, 0.5069, 0.9204], ["Be", 0.0904, 0.1479, 0.7512], ["O", 0.3332, 0.1683, 0.6391], ["Be", 0.3264, 0.0135, 0.6526], ["O", 0.0249, 0.9974, 0.9631], ["Be", 0.2586, 0.7797, 0.9436], ["O", 0.6378, 0.3322, 0.6412], ["O", 0.3021, 0.0331, 0.6875], ["O", 0.9083, 0.375, 0.8318], ["O", 0.9724, 0.7685, 0.7688], ["O", 0.2736, 0.816, 0.9115], ["Be", 0.6801, 0.4836, 0.7694], ["O", 0.5216, 0.3301, 0.6893], ["O", 0.6238, 0.1963, 0.9222], ["O", 0.0456, 0.0796, 0.7832], ["O", 0.2804, 0.2979, 0.9161], ["O", 0.8039, 0.738, 0.6863], ["Be", 0.8956, 0.8366, 0.7114], ["O", 0.673, 0.9941, 0.9204], ["Be", 0.6151, 0.0966, 0.7201], ["O", 0.3067, 0.6759, 0.9624], ["O", 0.8169, 0.4854, 0.7837], ["O", 0.681, 0.8823, 0.8693], ["Be", 0.8216, 0.1385, 0.7526], ["O", 0.2357, 0.8362, 0.7344], ["Be", 0.0925, 0.4582, 0.889], ["O", 0.1195, 0.7112, 0.6882], ["Be", 0.2077, 0.3874, 0.7904], ["O", 0.326, 0.6288, 0.6391], ["Be", 0.8225, 0.6247, 0.6701], ["O", 0.5308, 0.5061, 0.9648], ["O", 0.3242, 0.4705, 0.6859], ["Be", 0.9965, 0.5458, 0.844], ["O", 0.0639, 0.5728, 0.8748], ["O", 0.6659, 0.6414, 0.8724], ["Be", 0.145, 0.0117, 0.7938], ["Be", 0.8228, 0.7738, 0.7649], ["O", 0.9995, 0.0448, 0.6381], ["O", 0.3587, 0.4744, 0.8711], ["Be", 0.7461, 0.2492, 0.8453], ["O", 0.6349, 0.1743, 0.6872], ["Be", 0.3386, 0.1808, 0.8558], ["O", 0.0267, 0.4968, 0.9631], ["Be", 0.2626, 0.2761, 0.9487], ["O", 0.9133, 0.8727, 0.8648], ["O", 0.1664, 0.366, 0.8223], ["Be", 0.0451, 0.0264, 0.8487], ["Be", 0.2157, 0.1536, 0.8994], ["Be", 0.4672, 0.1538, 0.7001], ["O", 0.1938, 0.494, 0.9157], ["Be", 0.1729, 0.7302, 0.8852], ["Be", 0.2087, 0.3378, 0.8563], ["O", 0.806, 0.6428, 0.965], ["O", 0.1877, 0.1664, 0.8646], ["Be", 0.6948, 0.775, 0.6717], ["O", 0.6644, 0.8302, 0.9646], ["Be", 0.346, 0.9915, 0.7486], ["Be", 0.1837, 0.8723, 0.7029], ["O", 0.1348, 0.1748, 0.6857], ["O", 0.0677, 0.3423, 0.7084], ["Be", 0.6861, 0.3465, 0.6784]]}, "structure_after_r2scan": {"lattice_angstrom": [[9.228, 5.328, 0.0], [-9.228, 5.328, 0.0], [0.0, 0.0, 45.402]], "sites_fractional": [["Si", 0.0036, 0.5055, 0.6049], ["Si", 0.1696, 0.8334, 0.6025], ["Si", 0.9975, 0.0026, 0.6025], ["Si", 0.1664, 0.3315, 0.6022], ["Si", 0.3318, 0.6588, 0.6046], ["Si", 0.3332, 0.1656, 0.602], ["Si", 0.4958, 0.4936, 0.6033], ["Si", 0.6711, 0.8312, 0.6049], ["Si", 0.4965, 0.9989, 0.6039], ["Si", 0.6645, 0.3338, 0.6045], ["Si", 0.8316, 0.6607, 0.6037], ["Si", 0.8247, 0.1606, 0.604], ["C", 0.1697, 0.6673, 0.5893], ["C", 0.3331, 0.9997, 0.5889], ["C", 0.1665, 0.165, 0.5888], ["C", 0.3325, 0.4966, 0.5886], ["C", 0.5008, 0.8317, 0.5923], ["C", 0.4998, 0.3314, 0.5892], ["C", 0.664, 0.6629, 0.5906], ["C", 0.8305, 0.9986, 0.589], ["C", 0.6632, 0.1663, 0.5903], ["C", 0.833, 0.4959, 0.5899], ["C", 0.9995, 0.8334, 0.591], ["C", 0.9964, 0.331, 0.5919], ["Si", 0.1673, 0.6667, 0.5482], ["Si", 0.3335, 0.9999, 0.5477], ["Si", 0.1668, 0.1664, 0.5476], ["Si", 0.3333, 0.4996, 0.5478], ["Si", 0.5002, 0.8329, 0.5491], ["Si", 0.5003, 0.3333, 0.5479], ["Si", 0.6657, 0.6659, 0.5486], ["Si", 0.8324, 0.9996, 0.5479], ["Si", 0.6662, 0.167, 0.5484], ["Si", 0.8331, 0.4986, 0.5485], ["Si", 0.9998, 0.8332, 0.5486], ["Si", 0.9988, 0.333, 0.5489], ["C", 0.1667, 0.5, 0.5344], ["C", 0.3333, 0.8333, 0.5344], ["C", 0.1667, 1.0, 0.5344], ["C", 0.3333, 0.3333, 0.5344], ["C", 0.5, 0.6667, 0.5344], ["C", 0.5, 0.1667, 0.5344], ["C", 0.6667, 0.5, 0.5344], ["C", 0.8333, 0.8333, 0.5344], ["C", 0.6667, 1.0, 0.5344], ["C", 0.8333, 0.3333, 0.5344], ["C", 0.0, 0.6667, 0.5344], ["C", 0.0, 0.1667, 0.5344], ["Si", 0.1667, 0.5, 0.4927], ["Si", 0.3333, 0.8333, 0.4927], ["Si", 0.1667, 1.0, 0.4927], ["Si", 0.3333, 0.3333, 0.4927], ["Si", 0.5, 0.6667, 0.4927], ["Si", 0.5, 0.1667, 0.4927], ["Si", 0.6667, 0.5, 0.4927], ["Si", 0.8333, 0.8333, 0.4927], ["Si", 0.6667, 1.0, 0.4927], ["Si", 0.8333, 0.3333, 0.4927], ["Si", 0.0, 0.6667, 0.4927], ["Si", 0.0, 0.1667, 0.4927], ["C", 0.1667, 0.6667, 0.4788], ["C", 0.3333, 0.0, 0.4788], ["C", 0.1667, 0.1667, 0.4788], ["C", 0.3333, 0.5, 0.4788], ["C", 0.5, 0.8333, 0.4788], ["C", 0.5, 0.3333, 0.4788], ["C", 0.6667, 0.6667, 0.4788], ["C", 0.8333, 0.0, 0.4788], ["C", 0.6667, 0.1667, 0.4788], ["C", 0.8333, 0.5, 0.4788], ["C", 0.0, 0.8333, 0.4788], ["C", 0.0, 0.3333, 0.4788], ["Si", 0.1667, 0.6667, 0.4372], ["Si", 0.3333, 0.0, 0.4372], ["Si", 0.1667, 0.1667, 0.4372], ["Si", 0.3333, 0.5, 0.4372], ["Si", 0.5, 0.8333, 0.4372], ["Si", 0.5, 0.3333, 0.4372], ["Si", 0.6667, 0.6667, 0.4372], ["Si", 0.8333, 0.0, 0.4372], ["Si", 0.6667, 0.1667, 0.4372], ["Si", 0.8333, 0.5, 0.4372], ["Si", 0.0, 0.8333, 0.4372], ["Si", 0.0, 0.3333, 0.4372], ["C", 1.0, 0.5, 0.4235], ["C", 0.1667, 0.8333, 0.4235], ["C", 0.0, 0.0, 0.4235], ["C", 0.1667, 0.3333, 0.4235], ["C", 0.3333, 0.6667, 0.4235], ["C", 0.3333, 0.1667, 0.4235], ["C", 0.5, 0.5, 0.4235], ["C", 0.6667, 0.8333, 0.4235], ["C", 0.5, 1.0, 0.4235], ["C", 0.6667, 0.3333, 0.4235], ["C", 0.8333, 0.6667, 0.4235], ["C", 0.8333, 0.1667, 0.4235], ["Si", 1.0, 0.5, 0.3818], ["Si", 0.1667, 0.8333, 0.3818], ["Si", 0.0, 0.0, 0.3818], ["Si", 0.1667, 0.3333, 0.3818], ["Si", 0.3333, 0.6667, 0.3818], ["Si", 0.3333, 0.1667, 0.3818], ["Si", 0.5, 0.5, 0.3818], ["Si", 0.6667, 0.8333, 0.3818], ["Si", 0.5, 1.0, 0.3818], ["Si", 0.6667, 0.3333, 0.3818], ["Si", 0.8333, 0.6667, 0.3818], ["Si", 0.8333, 0.1667, 0.3818], ["C", 0.1667, 0.6667, 0.3679], ["C", 0.3333, 0.0, 0.3679], ["C", 0.1667, 0.1667, 0.3679], ["C", 0.3333, 0.5, 0.3679], ["C", 0.5, 0.8333, 0.3679], ["C", 0.5, 0.3333, 0.3679], ["C", 0.6667, 0.6667, 0.3679], ["C", 0.8333, 0.0, 0.3679], ["C", 0.6667, 0.1667, 0.3679], ["C", 0.8333, 0.5, 0.3679], ["C", 0.0, 0.8333, 0.3679], ["C", 0.0, 0.3333, 0.3679], ["H", 0.1667, 0.6667, 0.3443], ["H", 0.3333, 0.0, 0.3443], ["H", 0.1667, 0.1667, 0.3443], ["H", 0.3333, 0.5, 0.3443], ["H", 0.5, 0.8333, 0.3443], ["H", 0.5, 0.3333, 0.3443], ["H", 0.6667, 0.6667, 0.3443], ["H", 0.8333, 0.0, 0.3443], ["H", 0.6667, 0.1667, 0.3443], ["H", 0.8333, 0.5, 0.3443], ["H", 0.0, 0.8333, 0.3443], ["H", 0.0, 0.3333, 0.3443], ["Si", 0.0052, 0.4998, 0.9981], ["Si", 0.167, 0.8336, 0.9995], ["Si", 0.0044, 0.0002, 0.9981], ["Si", 0.1676, 0.3336, 0.0006], ["Si", 0.3302, 0.6703, 0.9985], ["Si", 0.332, 0.1707, 0.0001], ["Si", 0.5029, 0.5022, 0.0018], ["Si", 0.667, 0.8328, 0.9998], ["Si", 0.5019, 0.0017, 0.0003], ["Si", 0.6671, 0.3386, 0.0027], ["Si", 0.8329, 0.6655, 0.0017], ["Si", 0.8289, 0.1668, 0.9991], ["C", 0.1661, 0.6682, 0.014], ["C", 0.3349, 0.0023, 0.0127], ["C", 0.1654, 0.1671, 0.0145], ["C", 0.3355, 0.5044, 0.013], ["C", 0.4998, 0.8343, 0.0131], ["C", 0.4996, 0.3348, 0.0152], ["C", 0.6679, 0.6681, 0.0149], ["C", 0.8351, 0.0023, 0.012], ["C", 0.6658, 0.1694, 0.0137], ["C", 0.8381, 0.5011, 0.0141], ["C", 0.9998, 0.8325, 0.0133], ["C", 0.9978, 0.3306, 0.013], ["Si", 0.1663, 0.6669, 0.0551], ["Si", 0.3336, 0.0002, 0.055], ["Si", 0.1658, 0.1665, 0.0554], ["Si", 0.334, 0.5013, 0.0551], ["Si", 0.4991, 0.8329, 0.055], ["Si", 0.4993, 0.3333, 0.0561], ["Si", 0.6668, 0.6671, 0.0559], ["Si", 0.8346, 0.0011, 0.0546], ["Si", 0.6665, 0.167, 0.0556], ["Si", 0.8353, 0.5006, 0.0556], ["Si", 0.9999, 0.8329, 0.0552], ["Si", 0.9991, 0.3321, 0.055], ["C", 0.1667, 0.5, 0.0692], ["C", 0.3333, 0.8333, 0.0692], ["C", 0.1667, 1.0, 0.0692], ["C", 0.3333, 0.3333, 0.0692], ["C", 0.5, 0.6667, 0.0692], ["C", 0.5, 0.1667, 0.0692], ["C", 0.6667, 0.5, 0.0692], ["C", 0.8333, 0.8333, 0.0692], ["C", 0.6667, 1.0, 0.0692], ["C", 0.8333, 0.3333, 0.0692], ["C", 0.0, 0.6667, 0.0692], ["C", 0.0, 0.1667, 0.0692], ["Si", 0.1667, 0.5, 0.1109], ["Si", 0.3333, 0.8333, 0.1109], ["Si", 0.1667, 1.0, 0.1109], ["Si", 0.3333, 0.3333, 0.1109], ["Si", 0.5, 0.6667, 0.1109], ["Si", 0.5, 0.1667, 0.1109], ["Si", 0.6667, 0.5, 0.1109], ["Si", 0.8333, 0.8333, 0.1109], ["Si", 0.6667, 1.0, 0.1109], ["Si", 0.8333, 0.3333, 0.1109], ["Si", 0.0, 0.6667, 0.1109], ["Si", 0.0, 0.1667, 0.1109], ["C", 0.1667, 0.6667, 0.1248], ["C", 0.3333, 0.0, 0.1248], ["C", 0.1667, 0.1667, 0.1248], ["C", 0.3333, 0.5, 0.1248], ["C", 0.5, 0.8333, 0.1248], ["C", 0.5, 0.3333, 0.1248], ["C", 0.6667, 0.6667, 0.1248], ["C", 0.8333, 0.0, 0.1248], ["C", 0.6667, 0.1667, 0.1248], ["C", 0.8333, 0.5, 0.1248], ["C", 0.0, 0.8333, 0.1248], ["C", 0.0, 0.3333, 0.1248], ["Si", 0.1667, 0.6667, 0.1664], ["Si", 0.3333, 0.0, 0.1664], ["Si", 0.1667, 0.1667, 0.1664], ["Si", 0.3333, 0.5, 0.1664], ["Si", 0.5, 0.8333, 0.1664], ["Si", 0.5, 0.3333, 0.1664], ["Si", 0.6667, 0.6667, 0.1664], ["Si", 0.8333, 0.0, 0.1664], ["Si", 0.6667, 0.1667, 0.1664], ["Si", 0.8333, 0.5, 0.1664], ["Si", 0.0, 0.8333, 0.1664], ["Si", 0.0, 0.3333, 0.1664], ["C", 1.0, 0.5, 0.1801], ["C", 0.1667, 0.8333, 0.1801], ["C", 0.0, 0.0, 0.1801], ["C", 0.1667, 0.3333, 0.1801], ["C", 0.3333, 0.6667, 0.1801], ["C", 0.3333, 0.1667, 0.1801], ["C", 0.5, 0.5, 0.1801], ["C", 0.6667, 0.8333, 0.1801], ["C", 0.5, 1.0, 0.1801], ["C", 0.6667, 0.3333, 0.1801], ["C", 0.8333, 0.6667, 0.1801], ["C", 0.8333, 0.1667, 0.1801], ["Si", 1.0, 0.5, 0.2218], ["Si", 0.1667, 0.8333, 0.2218], ["Si", 0.0, 0.0, 0.2218], ["Si", 0.1667, 0.3333, 0.2218], ["Si", 0.3333, 0.6667, 0.2218], ["Si", 0.3333, 0.1667, 0.2218], ["Si", 0.5, 0.5, 0.2218], ["Si", 0.6667, 0.8333, 0.2218], ["Si", 0.5, 1.0, 0.2218], ["Si", 0.6667, 0.3333, 0.2218], ["Si", 0.8333, 0.6667, 0.2218], ["Si", 0.8333, 0.1667, 0.2218], ["C", 0.1667, 0.6667, 0.2357], ["C", 0.3333, 0.0, 0.2357], ["C", 0.1667, 0.1667, 0.2357], ["C", 0.3333, 0.5, 0.2357], ["C", 0.5, 0.8333, 0.2357], ["C", 0.5, 0.3333, 0.2357], ["C", 0.6667, 0.6667, 0.2357], ["C", 0.8333, 0.0, 0.2357], ["C", 0.6667, 0.1667, 0.2357], ["C", 0.8333, 0.5, 0.2357], ["C", 0.0, 0.8333, 0.2357], ["C", 0.0, 0.3333, 0.2357], ["H", 0.1667, 0.6667, 0.2593], ["H", 0.3333, 0.0, 0.2593], ["H", 0.1667, 0.1667, 0.2593], ["H", 0.3333, 0.5, 0.2593], ["H", 0.5, 0.8333, 0.2593], ["H", 0.5, 0.3333, 0.2593], ["H", 0.6667, 0.6667, 0.2593], ["H", 0.8333, 0.0, 0.2593], ["H", 0.6667, 0.1667, 0.2593], ["H", 0.8333, 0.5, 0.2593], ["H", 0.0, 0.8333, 0.2593], ["H", 0.0, 0.3333, 0.2593], ["O", 0.1838, 0.327, 0.6384], ["Be", 0.6476, 0.6707, 0.8022], ["Be", 0.6751, 0.9981, 0.8838], ["O", 0.2351, 0.9929, 0.7686], ["Be", 0.1855, 0.0703, 0.7035], ["O", 0.3423, 0.6486, 0.7212], ["O", 0.6524, 0.2468, 0.8202], ["O", 0.6402, 0.3536, 0.8707], ["O", 0.4026, 0.1023, 0.8788], ["O", 0.0629, 0.3125, 0.8714], ["O", 0.5401, 0.7146, 0.6845], ["O", 0.7936, 0.8494, 0.7983], ["O", 0.1737, 0.9936, 0.9139], ["Be", 0.2106, 0.311, 0.7049], ["Be", 0.4214, 0.3996, 0.8131], ["O", 0.787, 0.1262, 0.6402], ["Be", 0.5699, 0.2972, 0.8397], ["O", 0.1229, 0.3947, 0.7634], ["Be", 0.7847, 0.9544, 0.723], ["Be", 0.1618, 0.4854, 0.9489], ["Be", 0.9757, 0.1384, 0.7019], ["O", 0.0065, 0.6525, 0.823], ["Be", 0.3816, 0.307, 0.7566], ["P", 0.7629, 0.7949, 0.8802], ["O", 0.8394, 0.0073, 0.6878], ["O", 0.522, 0.5662, 0.8225], ["O", 0.7907, 0.1607, 0.9617], ["O", 0.8232, 0.4859, 0.6874], ["Be", 0.1321, 0.685, 0.6539], ["O", 0.3241, 0.1856, 0.9651], ["Be", 0.6615, 0.4854, 0.887], ["O", 0.1748, 0.8417, 0.963], ["O", 0.1087, 0.9461, 0.8249], ["O", 0.4696, 0.4622, 0.6395], ["O", 0.4764, 0.0818, 0.731], ["O", 0.829, 0.1, 0.7873], ["O", 0.71, 0.8474, 0.6407], ["Be", 0.978, 0.5542, 0.699], ["Be", 0.0982, 0.8082, 0.8381], ["Be", 0.2135, 0.6771, 0.7217], ["P", 0.4322, 0.5977, 0.7046], ["Be", 0.9342, 0.6288, 0.7917], ["O", 0.5452, 0.3555, 0.7495], ["Be", 0.5392, 0.4118, 0.7186], ["O", 0.6864, 0.0124, 0.7346], ["O", 0.7739, 0.8037, 0.9137], ["Be", 0.8354, 0.0063, 0.6536], ["O", 0.1827, 0.8345, 0.8658], ["O", 0.2427, 0.2194, 0.7331], ["O", 0.1837, 0.3478, 0.9647], ["P", 0.893, 0.0157, 0.8012], ["O", 0.0689, 0.9085, 0.7156], ["Be", 0.7097, 0.8667, 0.9346], ["Be", 0.4848, 0.3255, 0.653], ["Be", 0.3229, 0.4806, 0.6507], ["P", 0.6521, 0.0922, 0.9415], ["O", 0.1979, 0.8446, 0.6389], ["O", 0.6863, 0.6118, 0.7762], ["O", 0.3392, 0.3594, 0.7835], ["O", 0.865, 0.2883, 0.7447], ["O", 0.5205, 0.0068, 0.9629], ["Be", 0.2656, 0.942, 0.8933], ["Be", 0.1086, 0.8529, 0.7511], ["O", 0.0266, 0.5392, 0.6398], ["O", 0.4225, 0.2797, 0.8324], ["Be", 0.7944, 0.355, 0.8057], ["Be", 0.6411, 0.1045, 0.6563], ["Be", 0.4972, 0.5558, 0.8561], ["O", 0.6773, 0.1266, 0.8704], ["O", 0.8033, 0.83, 0.7364], ["O", 0.9392, 0.0658, 0.8325], ["O", 0.5029, 0.5343, 0.7239], ["Be", 0.2816, 0.4175, 0.9026], ["P", 0.6687, 0.4998, 0.9527], ["O", 0.6672, 0.365, 0.9661], ["O", 0.0505, 0.5344, 0.7288], ["O", 0.4879, 0.016, 0.6406], ["P", 0.0242, 0.3811, 0.7381], ["O", 0.9521, 0.1026, 0.7356], ["Be", 0.1299, 0.1735, 0.652], ["Be", 0.022, 0.3129, 0.8391], ["Be", 0.1294, 0.9531, 0.9457], ["Be", 0.5732, 0.186, 0.8868], ["O", 0.827, 0.6434, 0.6381], ["O", 0.6697, 0.4949, 0.9204], ["Be", 0.0881, 0.1287, 0.7512], ["O", 0.3363, 0.1622, 0.6392], ["Be", 0.3258, 0.0066, 0.6524], ["O", 0.0259, 0.9929, 0.9632], ["Be", 0.2546, 0.769, 0.9443], ["O", 0.6371, 0.3264, 0.6412], ["O", 0.3003, 0.0217, 0.6875], ["O", 0.9056, 0.3622, 0.8321], ["O", 0.9689, 0.7512, 0.7683], ["O", 0.268, 0.801, 0.9119], ["Be", 0.6769, 0.4668, 0.7692], ["O", 0.5178, 0.3179, 0.6894], ["O", 0.6258, 0.1888, 0.9221], ["O", 0.0427, 0.0614, 0.7832], ["O", 0.2693, 0.2806, 0.9163], ["O", 0.8017, 0.7283, 0.6861], ["Be", 0.8939, 0.8232, 0.7115], ["O", 0.6711, 0.9839, 0.9206], ["Be", 0.6141, 0.0846, 0.7202], ["O", 0.3061, 0.67, 0.9626], ["O", 0.813, 0.4693, 0.7839], ["O", 0.6772, 0.8674, 0.8695], ["Be", 0.8207, 0.124, 0.7531], ["O", 0.2337, 0.8227, 0.7343], ["Be", 0.0894, 0.4448, 0.8893], ["O", 0.1189, 0.6988, 0.6879], ["Be", 0.2038, 0.3701, 0.7905], ["O", 0.3223, 0.6231, 0.6395], ["Be", 0.8201, 0.6147, 0.6699], ["O", 0.5316, 0.5014, 0.9646], ["O", 0.3211, 0.4585, 0.6862], ["Be", 0.9919, 0.5323, 0.8443], ["O", 0.059, 0.5578, 0.8751], ["O", 0.6602, 0.6254, 0.8726], ["Be", 0.1441, 0.9974, 0.7941], ["Be", 0.819, 0.7586, 0.7648], ["O", 0.9957, 0.0389, 0.6381], ["O", 0.3545, 0.4555, 0.8712], ["Be", 0.7433, 0.2327, 0.8454], ["O", 0.6343, 0.1644, 0.6873], ["Be", 0.3331, 0.1602, 0.8562], ["O", 0.0267, 0.4919, 0.9632], ["Be", 0.2564, 0.2649, 0.9491], ["O", 0.909, 0.8539, 0.8659], ["O", 0.1627, 0.3494, 0.8225], ["Be", 0.0392, 0.0055, 0.8489], ["Be", 0.2089, 0.137, 0.8998], ["Be", 0.4658, 0.1424, 0.7003], ["O", 0.1923, 0.483, 0.9157], ["Be", 0.169, 0.7149, 0.8857], ["Be", 0.2038, 0.3172, 0.8566], ["O", 0.8052, 0.6366, 0.9648], ["O", 0.1828, 0.1484, 0.8649], ["Be", 0.6917, 0.7639, 0.6713], ["O", 0.6643, 0.825, 0.965], ["Be", 0.3448, 0.9776, 0.7488], ["Be", 0.182, 0.8587, 0.7029], ["O", 0.1317, 0.1636, 0.6857], ["O", 0.0662, 0.3295, 0.7092], ["Be", 0.6836, 0.3367, 0.678]]}, "definitions": "The barrier for holes is the channel's valence edge less the insulator's, and that for electrons is the insulator's conduction edge less the channel's. By our own rule, the glass's valence edge passes over one filled level for every 20 anions, which in oxides usually puts it 0.2 to 0.7 eV under the highest, and with nitrogen can put it further. Its conduction edge passes over up to as many empty levels that are spread over fewer than ten atoms.", "run_times": ["r²SCAN and HSE06 on the channel's crystal (8 atoms): 8 s on 16 vCPUs (Intel Xeon).", "melt, quench and vibrations of the glass with PET-MAD, 6 runs (139 atoms): 3,218 to 3,987 s each on 4 vCPUs (AMD EPYC).", "r²SCAN relaxation of the glass in the DFT code, 6 runs (139 atoms): 128 to 317 s each on 16 vCPUs (Intel Xeon).", "levels of the glass in the DFT code, once with HSE06 and twice with dielectric-dependent PBE0, 6 runs (139 atoms): 158 to 400 s each on 16 vCPUs (AMD EPYC, Intel Xeon).", "melt and quench of the insulator on the channel with PET-MAD, 10 runs (313 atoms): 1,181 to 5,265 s each on 16 vCPUs (AMD EPYC, Intel Xeon).", "r²SCAN relaxation of the stack in the DFT code, 10 runs (409 atoms): 209 to 501 s each on 16 vCPUs (Intel Xeon)."]}